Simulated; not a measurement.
{"reaction": "SiMe2(OMe)2 + HF → SiMe2F(OMe) + MeOH", "what": "Exchange of OMe in dimethoxydimethylsilane with HF, in the gas", "ligands": {"Me": "methyl", "OMe": "methoxo"}, "about": "Each species is calculated as one uncharged molecule in vacuum, in its lowest form found, whatever its form in a real solid, liquid or vapour. Molecules are chosen to fill series, and some have never been made.", "series": ["Exchange of X in SiMe2X2 with HF, in the gas", "Exchange of OMe in SiMe2(OMe)2 with a co-reactant, in the gas"], "method": {"program": "The DFT code, in Gaussian basis sets, with all electrons and scalar relativity (X2C).", "structures": "Shapes, conformers and spins were searched with the learned potential OrbMol-v2. The lowest few of each spin were then relaxed in PBE0-D3(BJ), which also gave the harmonic vibrations. That used x2c-TZVPPall on C and H, and the energies' basis on other atoms.", "energies": "Single points on those structures, each with a search for lower electronic states, in x2c-TZVPPall (quadruple zeta from K on) with added diffuse functions, and with no counterpoise correction. Open shells are unrestricted, and so is a singlet where that lowers it. Each species has the spin that is lowest in ωB97M-V, which is the main method. ωB97M(2) is a double hybrid.", "CCSD(T)": "On restricted Hartree–Fock orbitals, in x2c-TZVPPall, plus MP2's change on going to x2c-QZVPPall with added diffuse functions. Hf to Hg instead have cc-pwCVTZ-PP and cc-pwCVQZ-PP, with core potentials. The valence is correlated, with any shells just under it, and the rest is frozen. It isn't extrapolated to a complete basis.", "thermal_terms": "An ideal gas at 1 bar, of rigid rotors with PBE0-D3(BJ)'s unscaled harmonic vibrations. The entropy of modes under about 100 cm⁻¹ is damped by Grimme's formula. Only one conformer counts, so entropies and free energies of floppy molecules are rough. All the methods share these terms, and the spin–orbit shift.", "charges_and_bond_orders": "Intrinsic charges and spin populations come from the DFT code's own form of intrinsic atomic orbitals, and bond orders are Wiberg–Mayer indices in similar orbitals.", "spin_orbit_coupling": "Only degenerate radicals' first-order lowering is counted, from their PBE0 orbitals, or for a free atom from the DFT code's built-in PBE atom."}, "check_against_measurements": "This reaction counts as unchecked, as the check had too few cases like it. On 30 measured exchange enthalpies (nearly all the mean, per ligand, of replacing all of a centre's halides, methyls or hydrides with HF or water), ωB97M-V is off by a mean of 5 kJ/mol (11%), and passes the marks that were set beforehand.", "check_of_the_search": "Of 139 random reactions that were searched again, with 2.5 times the effort and other random starts, 0 of 263 species and 2 of 32 saddles came out over 4 kJ/mol lower. The largest fall in a barrier was 41 kJ/mol (13%). The reaction enthalpies moved by a mean of 0.1 kJ/mol (0.04%). That leaves out 1 whose repeat hadn't ended.", "products_less_reactants": {"enthalpy_at_298_K_kJ_per_mol": {"ωB97M-V": -42.3, "PBE0-D3(BJ)": -41.2, "r²SCAN-D4": -45.1, "ωB97M(2)": -41.2, "CCSD(T)": -40.3}, "agreement": "The 5 values agree on its sign. They span 5 kJ/mol, or 11% of ωB97M-V's.", "its_parts_kJ_per_mol": {"ωB97M-V electronic energy": -45.2, "spin–orbit shift": 0.0, "PBE0-D3(BJ) zero-point energy": 6.1, "heating to 298 K": -3.2}, "PBE0-D3(BJ)_entropy_at_298_K_J_per_mol_K": 28, "ωB97M-V_Gibbs_energy_at_1_bar_kJ_per_mol": {"298 K": -51, "500 K": -57, "700 K": -63}, "D3(BJ)_dispersion's_part_of_PBE0's_value_kJ_per_mol": 7.0}, "barrier": {"path": "One step, in the reactant's spin, in which one molecule of the co-reactant binds to the centre, and passes a hydrogen to the leaving ligand's donor atom. No other mechanism was searched, and one may be faster. Any complex of the two reactants isn't calculated here. Where a Lewis acid meets a base such as NH3 or H2O, the barrier from their complex can be higher by 100 kJ/mol or more.", "search": "It's the lowest found in 24 tries with the learned potential OrbMol-v2, refined in PBE0-D3(BJ). Only the potential's own saddle, which lies close by, was followed downhill to both sides.", "check_against_measurements": "This kind of step is unchecked, as the check had no such case. A check on 9 measured activation energies (of β-hydride elimination from alkyls of B, Al and Ga, and of the decay of SiH4, Si2H6 and GeH4) missed its marks, as only 5 gave a saddle in PBE0. With ωB97M-V added for such saddles, 9 of the same cases give one, and ωB97M-V is off by a mean of 10 kJ/mol (6.3%), and most on Si2H6, whose saddle lies under its products. Its changes between like molecules are 83% off, and too few are clear for a verdict.", "from_the_separate_reactants_to_the_saddle_without_tunnelling": {"enthalpy_at_298_K_kJ_per_mol": {"ωB97M-V": 50.5, "PBE0-D3(BJ)": 51.6, "r²SCAN-D4": 43.9, "ωB97M(2)": 56.3, "CCSD(T)": 61.5}, "agreement": "The 5 values agree on its sign. They span 18 kJ/mol, or 35% of ωB97M-V's.", "its_parts_kJ_per_mol": {"ωB97M-V electronic energy": 50.1, "spin–orbit shift": 0.0, "PBE0-D3(BJ) zero-point energy": 7.2, "heating to 298 K": -6.8}, "PBE0-D3(BJ)_entropy_at_298_K_J_per_mol_K": -154, "ωB97M-V_Gibbs_energy_at_1_bar_kJ_per_mol": {"298 K": 97, "500 K": 128, "700 K": 159}, "D3(BJ)_dispersion's_part_of_PBE0's_value_kJ_per_mol": -6.9}, "saddle_in_PBE0-D3(BJ)": {"imaginary_wavenumber_cm⁻¹": 380, "breaking": [{"bond": "F–H", "length_Å": 1.306, "order": 0.25}, {"bond": "Si–O", "length_Å": 1.838, "order": 0.49}], "forming": [{"bond": "O–H", "length_Å": 1.07, "order": 0.54}, {"bond": "Si–F", "length_Å": 2.026, "order": 0.26}], "moving_hydrogen's_intrinsic_charge_e": 0.43, "centre's_intrinsic_charge_e": 1.53, "atoms_Å": "Si 0.000 0.000 0.000; C 1.131 1.405 -0.432; H 1.952 1.054 -1.056; H 1.517 1.877 0.470; H 0.594 2.162 -1.008; C 0.576 -1.731 0.349; H 0.946 -1.825 1.371; H -0.245 -2.440 0.218; H 1.361 -2.013 -0.350; C -2.504 1.198 -0.714; O -1.681 0.034 -0.743; H -2.108 1.963 -1.383; H -3.508 0.916 -1.024; H -2.516 1.578 0.305; C -1.386 -0.164 2.333; O -0.548 0.569 1.483; H -0.919 -1.099 2.662; H -2.341 -0.420 1.855; H -1.601 0.437 3.219; F 0.050 -0.500 -1.963; H -1.187 -0.216 -1.658"}}, "rates": {"method": "Transition-state theory for this one path, with no tunnelling or recrossing, for a free precursor molecule in 100 Pa of the co-reactant. It's capped where the step or its reverse would outrun the collisions of hard spheres 5 Å across. Where the two bind by over about 90 kJ/mol, most of the precursor can be held as their complex, and reacts more slowly than this. It's the forward rate alone, in the high-pressure limit, so a small molecule at a reactor's pressure can be far slower, and a surface far faster. The rates aren't checked against measurements, and an error of 10 kJ/mol changes one 8-fold at 300 °C. The methods share their entropies, whose error can be tenfold too, and isn't in the spread.", "200 °C": {"log10_of_the_rate_per_s": {"ωB97M-V": -3.6, "PBE0-D3(BJ)": -3.8, "r²SCAN-D4": -2.9, "ωB97M(2)": -4.3, "CCSD(T)": -4.9}, "spread_across_methods_in_powers_of_ten": 1.9, "in_ωB97M-V": {"set_by": "the saddle", "ΔH_kJ_per_mol": 49, "log10_of_the_prefactor_of_exp(−ΔH/RT)_per_s": 1.8}}, "300 °C": {"log10_of_the_rate_per_s": {"ωB97M-V": -2.6, "PBE0-D3(BJ)": -2.7, "r²SCAN-D4": -2.0, "ωB97M(2)": -3.1, "CCSD(T)": -3.6}, "spread_across_methods_in_powers_of_ten": 1.6, "in_ωB97M-V": {"set_by": "the saddle", "ΔH_kJ_per_mol": 49, "log10_of_the_prefactor_of_exp(−ΔH/RT)_per_s": 1.8}}, "400 °C": {"log10_of_the_rate_per_s": {"ωB97M-V": -1.9, "PBE0-D3(BJ)": -1.9, "r²SCAN-D4": -1.3, "ωB97M(2)": -2.3, "CCSD(T)": -2.7}, "spread_across_methods_in_powers_of_ten": 1.4, "in_ωB97M-V": {"set_by": "the saddle", "ΔH_kJ_per_mol": 48, "log10_of_the_prefactor_of_exp(−ΔH/RT)_per_s": 1.9}}}, "species": [{"species": "SiMe2(OMe)2", "name": "dimethoxydimethylsilane", "formula": "C4H12O2Si", "spin": "singlet", "starts_relaxed": {"by the learned potential": 32, "by DFT, until clearly higher": 1}, "in_PBE0-D3(BJ)": {"bonds_to_the_centre": [{"ligand": "Me", "count": 2, "distances_Å": {"Si–C": 1.856}, "bond_order": 0.85, "relaxed_force_constant_N_per_m": 302, "ligand's_intrinsic_charge_e": -0.31}, {"ligand": "OMe", "count": 2, "distances_Å": {"Si–O": 1.648}, "bond_order": 0.77, "relaxed_force_constant_N_per_m": 445, "ligand's_intrinsic_charge_e": -0.47}], "angles_degrees": {"C–Si–C": [114], "C–Si–O": [105, 112], "O–Si–O": [110]}, "centre's_charge_e": {"intrinsic": 1.55, "Bader": 3.07}, "dipole_moment_D": 0.25, "highest_filled_level_eV": -7.86, "orbital_gap_eV": 7.67, "zero_point_energy_kJ_per_mol": 418.0, "entropy_at_298_K_J_per_mol_K": 431, "strongest_harmonic_infrared_bands_[cm⁻¹,km/mol]": [[815, 130], [868, 127], [879, 180], [1143, 405], [1213, 152]], "atoms_Å": "Si 0.000 0.000 0.000; C 1.191 1.265 -0.651; H 1.466 1.048 -1.685; H 2.103 1.279 -0.051; H 0.757 2.267 -0.615; C 0.663 -1.733 -0.014; H 1.563 -1.812 0.599; H -0.076 -2.438 0.371; H 0.915 -2.040 -1.031; C -2.187 1.055 -1.149; O -1.375 -0.069 -0.906; H -1.691 1.773 -1.809; H -3.104 0.719 -1.636; H -2.456 1.569 -0.220; C -1.238 -0.191 2.376; O -0.358 0.506 1.527; H -0.808 -1.143 2.705; H -2.196 -0.396 1.887; H -1.425 0.423 3.258"}}, {"species": "HF", "name": "hydrogen fluoride", "formula": "HF", "smiles": "F", "spin": "singlet"}, {"species": "SiMe2F(OMe)", "name": "fluoro(methoxy)dimethylsilane", "formula": "C3H9FOSi", "spin": "singlet", "starts_relaxed": {"by the learned potential": 24, "by DFT, until clearly higher": 1}, "in_PBE0-D3(BJ)": {"bonds_to_the_centre": [{"ligand": "Me", "count": 2, "distances_Å": {"Si–C": 1.846}, "bond_order": 0.87, "relaxed_force_constant_N_per_m": 314, "ligand's_intrinsic_charge_e": -0.3}, {"ligand": "F", "count": 1, "distances_Å": {"Si–F": 1.609}, "bond_order": 0.64, "relaxed_force_constant_N_per_m": 480, "ligand's_intrinsic_charge_e": -0.57}, {"ligand": "OMe", "count": 1, "distances_Å": {"Si–O": 1.634}, "bond_order": 0.8, "relaxed_force_constant_N_per_m": 476, "ligand's_intrinsic_charge_e": -0.45}], "angles_degrees": {"C–Si–C": [115], "C–Si–F": [106, 109], "C–Si–O": [107, 112], "F–Si–O": [108]}, "centre's_charge_e": {"intrinsic": 1.64, "Bader": 3.08}, "dipole_moment_D": 1.56, "highest_filled_level_eV": -8.22, "orbital_gap_eV": 7.98, "zero_point_energy_kJ_per_mol": 313.7, "entropy_at_298_K_J_per_mol_K": 394, "strongest_harmonic_infrared_bands_[cm⁻¹,km/mol]": [[822, 148], [881, 146], [909, 190], [1152, 210], [1217, 108]], "atoms_Å": "Si 0.000 0.000 0.000; C 1.695 -0.498 -0.536; H 2.381 0.348 -0.460; H 1.690 -0.843 -1.572; H 2.079 -1.304 0.092; C -1.274 -1.343 -0.112; H -1.014 -2.184 0.534; H -2.260 -0.979 0.184; H -1.353 -1.714 -1.136; F -0.514 1.188 -0.956; C -0.938 1.095 2.278; O 0.135 0.588 1.519; H -0.550 1.412 3.247; H -1.399 1.958 1.790; H -1.707 0.335 2.447"}}, {"species": "MeOH", "name": "methanol", "formula": "CH4O", "smiles": "CO", "spin": "singlet"}], "run_times": ["search over shapes, conformers and spins, with the learned potential OrbMol-v2, 4 runs (2 to 19 atoms): 10 to 43 s each on 4 vCPUs (AMD EPYC).", "PBE0-D3(BJ) relaxations and vibrations, in the DFT code (19 atoms): 35 s on 8 vCPUs (AMD EPYC).", "single points in four functionals, with PBE0's charges and bond orders, in the DFT code, 2 runs (19 to 21 atoms): 46 to 92 s each on 8 vCPUs (AMD EPYC).", "PBE0-D3(BJ) relaxations and vibrations, in the DFT code, 3 runs (2 to 15 atoms): 4 to 50 s each on 4 vCPUs (AMD EPYC).", "single points in four functionals, with PBE0's charges and bond orders, in the DFT code, 3 runs (2 to 15 atoms): 9 to 69 s each on 4 vCPUs (AMD EPYC).", "CCSD(T) in a triple-zeta basis, and MP2 in a quadruple-zeta one, in the DFT code, 3 runs (15 to 21 atoms): 45 to 491 s each on 16 vCPUs (AMD EPYC).", "CCSD(T) in a triple-zeta basis, and MP2 in a quadruple-zeta one, in the DFT code, 2 runs (2 to 6 atoms): 3 to 5 s each on 4 vCPUs (AMD EPYC).", "search for the saddle point, with the learned potential OrbMol-v2 (21 atoms): 397 s on 4 vCPUs (AMD EPYC).", "PBE0-D3(BJ) saddle search and vibrations, in the DFT code (21 atoms): 91 s on 8 vCPUs (AMD EPYC)."]}